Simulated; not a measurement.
{"formula": "Ba3In2P4", "space_group": "C2/c", "property": "Seebeck coefficient against doping and temperature", "of": {"carriers": "holes"}, "method": {"name": "Boltzmann equation at a constant relaxation time, on HSE06's bands with spin–orbit coupling, as our own script fitted them to its levels and r²SCAN's", "program": "The DFT code and BoltzTraP2 26.3.1"}, "notes": ["BoltzTraP2 interpolated the bands from 277 k-points that symmetry leaves distinct, and misses further points near the edges by about 3 meV.", "Each mass is that of one parabolic band with as many holes and the same conductivity or Seebeck coefficient.", "The values without an axis are for grains of all orientations side by side. In so low a symmetry the axes are the conductivity's principal ones, which are found anew at each doping and temperature.", "While one sign of carrier conducts, the coefficient depends on how the relaxation time changes with energy, and not on its length. The second set of values has scattering in proportion to the density of states, which in doped crystals missed measurements by more, nearly always falling short, and sometimes had the wrong sign.", "The highest power factor is sought among the dopings of 10¹⁷ to 10²¹ per cm³ that give the coefficient the carriers' own sign, and leave the Fermi level within 0.5 eV of the gap.", "Doping only moves the Fermi level in the static crystal's bands, which is crude at 10²¹ per cm³. Phonon drag and polarons are left out, and whether the crystal can be so doped or so heated isn't calculated.", "The remaining notes are on the crystal's structure and ground state.", "The gap in r²SCAN+rVV10 is typically 20 to 30% too narrow, by our tests."], "caution": "Some of these results are doubtful; see the notes after them.", "values": {"net_doping_per_cm3": [1e+18, 1e+19, 1e+20, 1e+21], "seebeck_coefficient_microvolt_per_K": {"300 K": [426, 235, 89, 35], "600 K": [536, 340, 167, 70], "900 K": [611, 414, 230, 99]}, "seebeck_coefficient_with_scattering_by_density_of_states_microvolt_per_K": {"300 K": [361, 173, 36, -6], "600 K": [457, 262, 87, -7], "900 K": [520, 323, 137, 5]}, "seebeck_coefficient_by_axis_microvolt_per_K": {"best conducting": {"300 K": [422, 231, 84, 30], "600 K": [526, 331, 157, 55], "900 K": [597, 400, 215, 80]}, "second": {"300 K": [433, 242, 100, 34], "600 K": [550, 355, 181, 75], "900 K": [627, 430, 245, 109]}, "third": {"300 K": [439, 248, 100, 51], "600 K": [555, 359, 186, 101], "900 K": [641, 444, 260, 133]}}, "conductivity_over_relaxation_time_1e18_per_ohm_m_s": {"300 K": [0.054, 0.52, 4.2, 21], "600 K": [0.041, 0.41, 3.5, 20], "900 K": [0.032, 0.31, 2.9, 18]}, "conductivity_over_relaxation_time_by_axis_1e18_per_ohm_m_s": {"best conducting": {"300 K": [0.11, 1.0, 8.0, 35], "600 K": [0.08, 0.78, 6.6, 32], "900 K": [0.058, 0.57, 5.1, 28]}, "second": {"300 K": [0.031, 0.3, 2.6, 16], "600 K": [0.026, 0.26, 2.4, 15], "900 K": [0.021, 0.21, 2.0, 14]}, "third": {"300 K": [0.021, 0.21, 1.9, 12], "600 K": [0.019, 0.19, 1.7, 12], "900 K": [0.016, 0.16, 1.5, 12]}}, "undoped_seebeck_coefficient_microvolt_per_K": {"900 K": 115}, "undoped_seebeck_coefficient_with_scattering_by_density_of_states_microvolt_per_K": {"900 K": 647}, "undoped_seebeck_coefficient_by_axis_microvolt_per_K": {"best conducting": {"900 K": 536}, "second": {"900 K": -462}, "third": {"900 K": 5}}, "undoped_conductivity_over_relaxation_time_1e18_per_ohm_m_s": {"900 K": 8.7e-05}, "undoped_conductivity_over_relaxation_time_by_axis_1e18_per_ohm_m_s": {"best conducting": {"900 K": 0.00012}, "second": {"900 K": 7.6e-05}, "third": {"900 K": 6.3e-05}}, "undoped_carriers_of_each_sign_per_cm3": {"900 K": 1500000000000000.0}, "fermi_level_below_the_valence_band_top_eV": {"300 K": [-0.06, 0.0, 0.11, 0.33], "600 K": [-0.19, -0.07, 0.07, 0.31], "900 K": [-0.36, -0.18, 0.02, 0.28]}, "conductivity_mass_in_electron_masses": {"300 K": [0.52, 0.54, 0.68, 1.4], "600 K": [0.68, 0.69, 0.8, 1.4], "900 K": [0.89, 0.9, 0.98, 1.6]}, "seebeck_mass_in_electron_masses": {"300 K": [0.59, 0.6, 0.68, 1.2], "600 K": [0.69, 0.7, 0.77, 1.2], "900 K": [0.83, 0.83, 0.89, 1.2]}, "highest_power_factor_over_relaxation_time_1e10_W_per_m_K2_s": {"300 K": 3.6, "600 K": 10, "900 K": 19}, "doping_at_that_power_factor_per_cm3": {"300 K": 4e+19, "600 K": 2e+20, "900 K": 5e+20}, "seebeck_coefficient_at_that_power_factor_microvolt_per_K": {"300 K": 138, "600 K": 120, "900 K": 133}, "gap_of_these_bands_eV": 1.81}, "structure": {"cell": {"a": 14.012, "b": 10.871, "c": 7.07, "beta": 90.14}, "sites": [["Ba", "4e", 0, 0.0989, 0.25], ["Ba", "8f", 0.1225, 0.3705, 0.5438], ["In", "8f", 0.2037, 0.1224, 0.9158], ["P", "8f", 0.1162, 0.3253, 0.027], ["P", "8f", 0.1581, 0.0854, 0.568]], "relaxed_in": "r²SCAN+rVV10", "starting_structure": "a calculated one from the Materials Project"}, "ground_state": {"method": "r²SCAN+rVV10", "program": "dft", "energy_above_hull_meV_per_atom": 0, "magnetic_order": "none"}, "notes_on_the_results": {"notes": ["The bands are r²SCAN's, corrected by a fit to HSE06's own levels at 35 k-points. Near the edges the fit misses a point that is left out of it by about 6 meV, on average.", "The bands have a gap of 1.81 eV, against a gap of 1.51 eV in r²SCAN with spin–orbit coupling.", "Within 0.3 eV of their top, the valence bands have maxima at Γ (one valley) and at Γ (one valley, 0.27 eV lower).", "The undoped values hang on the gap, and the coefficient above all on the assumption that electrons and holes have the same relaxation time. At 900 K they hold only for a perfect crystal, since a real one's defects can outnumber so few carriers. At 900 K the coefficient can be tens of μV/K off, since the sums count no state over 18 kT from the Fermi level. At 300 and 600 K the gap is too wide for the sums to give them.", "The remaining notes are on the crystal's structure and ground state.", "Learned potentials relaxed some other structures of this formula and put them higher, and DFT didn't calculate them, so one may still be lower."], "on_the_method": {"known_error": "In our only tests with gaps over 1 eV in r²SCAN, on three oxides and TiCoSb, whose gaps reach 2.2 eV, it fell short of all 14 measured coefficients, typically by a third."}}, "run_times": {"this_property": ["r²SCAN single point (18 atoms, 24 k-points): 9 s on 4 vCPUs (AMD EPYC).", "r²SCAN single point (18 atoms, 90 k-points): 9 s on 16 vCPUs (AMD EPYC).", "r²SCAN single point with band energies, 3 runs (18 atoms, 24 k-points): from 9 s (bands at 15 k-points) to 17 s (bands at 58 k-points) on 16 vCPUs (AMD EPYC), summing to 36 s.", "r²SCAN+SOC single point with band energies, 8 runs (18 atoms, 24 k-points): from 17 s (bands at 5 k-points) to 89 s (bands at 64 k-points) on 16 vCPUs (AMD EPYC), summing to 8.1 min.", "Gaussian-process model of a hybrid's correction to the bands, 3 runs: 2 to 3 s each on 4 vCPUs (Intel Xeon), summing to 8 s.", "HSE06+SOC single point with band energies, 2 runs (18 atoms, 8 k-points, light settings): 3.6 min (bands at 12 k-points) and 4.8 min (bands at 18 k-points) on 32 vCPUs (AMD EPYC).", "BoltzTraP2, band interpolation and Boltzmann transport (18 atoms, 18 bands, 277 irreducible k-points): 4 s on 4 vCPUs (Intel Xeon).", "BoltzTraP2, band interpolation and search for valleys (18 atoms, 18 bands, 277 irreducible k-points): 2 s on 4 vCPUs (Intel Xeon).", "Together these used 6.9 vCPU-hours."]}}